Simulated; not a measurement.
{"formula": "BaIrO3", "space_group": "Pm-3m", "property": "relaxed structure and ground state", "method": {"name": "revPBE", "program": "dft", "in_general": "The crystal is relaxed with density functional theory in a plane-wave PAW code, using revPBE, a GGA functional, with spin. DFT starts from a learned potential's guess (PET-MAD or PET-OMat) where that lies near the starting structure, and from the starting structure too where the guess goes far. A few collinear magnetic orders are tried wherever a moment survives, and the relaxation keeps the starting symmetry unless such an order lowers it. All this is at 0 K, for perfectly ordered crystals, without zero-point energy, spin–orbit coupling, a Hubbard U or long-range dispersion forces."}, "values": {"volume_Å3_per_atom": 13.65, "density_g_per_cm3": 9.19, "formation_energy_eV_per_atom": -1.304, "band_gap_eV": 0.0, "magnetic_order": "none"}, "structure": {"cell": {"a": 4.087}, "sites": [["Ba", "1a", 0, 0, 0], ["Ir", "1b", 0.5, 0.5, 0.5], ["O", "3c", 0, 0.5, 0.5]], "relaxed_in": "revPBE", "starting_structure": "a calculated one from the Materials Project", "before_relaxation": {"space_group": "Pm-3m", "cell": {"a": 4.077}, "sites": [["Ba", "1a", 0, 0, 0], ["Ir", "1b", 0.5, 0.5, 0.5], ["O", "3c", 0, 0.5, 0.5]]}}, "notes_on_the_results": {"notes": ["Relaxed BaIrO₃: space group Pm-3m, 5 atoms in the primitive cell, 13.65 Å³ per atom, 9.19 g/cm³", "Neighbours: Ba has 12 O at 2.89 Å [BaO₁₂ cuboctahedron]. Ir has 6 O at 2.04 Å [IrO₆ octahedron]. O has 2 Ir at 2.04 Å (180° apart) and 4 Ba at 2.89 Å. The shortest Ba–Ir distance is 3.54 Å.", "Formation energy: −1.304 eV per atom, from bcc Ba (space group Im-3m), fcc Ir (space group Fm-3m) and O₂ molecules.", "Magnetism: no moments. Weak ones appear on a coarse mesh of k-points, but not on the finest.", "Band gap (revPBE): none, so it is a metal. The density of states at the Fermi level, averaged over about 0.1 eV, is 0.92 per eV per atom."]}, "run_times": {"this_calculation": ["The learned potential PET-MAD, first guess at the structure, which DFT may not use (5 atoms): 11 s on 4 vCPUs (AMD EPYC).", "revPBE single point, 21 runs: from 3 s (5 atoms, 256 k-points, spin-polarised, light settings) to 31 s (10 atoms, 864 k-points, spin-polarised) on 4 vCPUs, summing to 2.9 min.", "revPBE relaxation (5 atoms, 9×9×9 k-mesh, spin-polarised, 5 steps): 11 s on 4 vCPUs (Intel Xeon).", "revPBE relaxation, 2 runs (10 atoms, 5 steps): 6 s (294 k-points, spin-polarised) and 10 s (864 k-points) on 16 vCPUs (AMD EPYC).", "revPBE single point with band energies (5 atoms, 686 k-points, bands at 140 k-points): 8 s on 4 vCPUs (Intel Xeon).", "Together these used 18 vCPU-minutes."]}}